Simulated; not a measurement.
{"formula": "CaPtGaSn", "space_group": "C2/m", "property": "optical response and colour of a metal", "method": {"name": "r²SCAN", "program": "dft", "known_error": "In our tests on 21 metals, its reflectance near 633 nm missed the measured one by 4 percentage points in the median, but by 19 to 28 in copper, TiN and AuAl₂, and in an earlier test by 38 in VN."}, "notes": ["The spectrum is that of independent particles, without local fields or spin–orbit coupling. The free electrons' damping isn't calculated, but taken as 0.1 eV. The transitions between bands are smeared by 0.1 eV, and their lifetimes, which would smooth peaks and dips, are left out.", "A reflectance is a flat surface's at normal incidence, and the colour is that of its mirror reflection in daylight. They and ε are means over polarisations. The film is free-standing and has that mean ε, and the sunlight is AM1.5G. The sphere is far smaller than the wavelength, and a value for a range is a mean over photon energy.", "The lowest plasmon is taken as the first energy at which ε₁ rises through zero with an ε₂ under 2, or under 5 if that zero is sharp. The strongest peak of energy loss can lie far higher. Over 8 eV ε₁ often grazes zero, so the plasmon can be many eV wide, and another zero could have counted. Its energy hasn't been tested against measurement."], "values": {"unscreened_plasma_energy_of_free_electrons_eV": 4.53, "least_unscreened_plasma_energy_over_polarisations_eV": 3.98, "polarisation_of_plasmon_and_onset": "in the direction in which the crystal conducts best", "lowest_plasmon_eV": 13.51, "interband_onset_eV": null, "reflectance_percent": {"450 nm": 51, "550 nm": 50, "633 nm": 50, "650 nm": 50}, "permittivity_at_633_nm": {"ε1": 0.04, "ε2": 17}, "interband_ε2": {"0.5 eV": 40, "0.75 eV": 41, "1 eV": 27, "1.25 eV": 23, "1.5 eV": 19, "2 eV": 16, "3 eV": 12, "5 eV": 7.7}, "colour_CIELAB": {"L*": 76, "a*": 0, "b*": -1, "C*": 1}, "sunlight_absorbed_by_an_opaque_piece_percent": 43, "daylight_through_a_10_nm_film_percent": 27, "width_of_hyperbolic_range_eV": 0.0, "absorption_of_a_small_sphere_in_water_um2_per_um3": {"400 to 700 nm": 17, "700 to 1350 nm": 6.8}, "mean_interband_ε2_from_800_to_2500_nm": 30}, "structure": {"cell": {"a": 10.66, "b": 4.347, "c": 7.2, "beta": 90.43}, "sites": [["Ca", "4i", 0.0728, 0, 0.2744], ["Pt", "4i", 0.209, 0, 0.7347], ["Ga", "4i", 0.3557, 0, 0.4486], ["Sn", "4i", 0.3604, 0, 0.0505]], "relaxed_in": "r²SCAN", "starting_structure": "a calculated one from the Open Quantum Materials Database"}, "ground_state": {"method": "r²SCAN", "program": "dft", "energy_above_hull_meV_per_atom": 10, "magnetic_order": "none"}, "notes_on_the_results": {"notes": ["The free electrons' plasma energy is 4.53 eV (5.2 along b, 4.3 at 23° from c and 4.0 at 23° from a). The plasmon is given for light polarised in the direction in which the crystal conducts best. That polarisation's ε₁ first rises through zero at 1.79 eV, but with an ε₂ of 11 that is too damped to count as a plasmon. The lowest zero that is sharp, or has little loss, is the plasmon at 13.51 eV.", "For light polarised in the direction in which the crystal conducts best, the ε₂ of the transitions between bands is already over 1 at 0.3 eV, the lowest energy that is looked at, so no onset is given. A clear window, in which it stays under 1 just above the plasmon, is looked for only where the plasmon lies under 5 eV.", "At 633 nm, by axis, ε is −2.8 + 21i nearly perpendicular to the bc plane, 0.18 + 18i at 9° from c and 2.7 + 11i along b. Depending on the polarisation, the reflectance runs from 40 to 57%, a contrast of 17 points.", "The absorption of a small sphere of it in water has no strong, clear peak between 0.5 and 5 eV, but rises to 66 μm² per μm³ by 5 eV. The sphere's plasmon needs ε₁ near −3.5 and a small ε₂.", "From 1.80 eV to 3.03 eV, ε₁ is negative for one polarisation and positive for another, and that is the widest of several such stretches. But to count as hyperbolic it has to be larger in size than ε₂ in both, and no such range is 0.05 eV wide. Within that stretch it comes nearest at 2.51 eV, where ε is −5.2 + 19i at 25° from a and 3.9 + 15i along b.", "The remaining notes are on the crystal's structure and ground state.", "The crystal lies 10 meV per atom above another structure of this formula, one from OQMD in space group Cmc2_1."]}, "run_times": {"this_property": ["r²SCAN single point with independent-particle optics (8 atoms, 360 k-points, 124 bands, k·p interpolation between the k-points): 2.7 min on 4 vCPUs (AMD EPYC)."]}}